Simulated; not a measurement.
{"formula": "Cs2Na2IrO4", "space_group": "C2/m", "property": "infrared spectrum", "method": {"name": "r²SCAN, from the harmonic vibrations at Γ and the Born charges, with those charges from Berry phases, and with the electronic permittivity in HSE06", "program": "dft", "known_error": "In our tests of r²SCAN on 200 measured infrared and Raman lines of 41 crystals, half of the frequencies were within 1.6% and nine in ten within 7%, soft ones worst, but no intensity was compared with a measurement; none of those tests was on a magnet."}, "notes": ["In our tests HSE06's electronic permittivity was 5% below the measured one in MnO, and 7 to 25% below PBEsol+U's in four oxides.", "By symmetry, the optical modes are 15Ag + 9Bg, seen in Raman spectra alone; and 10Au + 17Bu, seen in infrared spectra alone.", "Only a few kinds of bond are examined in naming a mode's motion, so it may also stretch others.", "The magnetic order has less symmetry than the atoms, and the modes are averaged over its domains, so any splitting that it causes is left out.", "The lines are at their harmonic, transverse frequencies. Stability away from Γ wasn't calculated. Intensities are areas, averaged over directions and for a mole of the formula as it's written. A relative one has the largest as 100, and is null where symmetry forbids the line. Brackets give the direction of the field that is absorbed. Only the main shares of the kinetic energy are given.", "The values leave out spin–orbit coupling.", "The remaining notes are on the crystal's structure and ground state.", "With spin–orbit coupling a gap in r²SCAN is usually too narrow, so it needn't be nearer the real one than the gap without.", "The magnetic orders were compared without spin–orbit coupling, which is strong on Ir, and can change which is lowest.", "r²SCAN can choose the wrong magnetic order, or give one to a crystal that really has none."], "caution": "Some of these results are doubtful; see the notes after them.", "structure": {"cell": {"a": 11.974, "b": 5.915, "c": 9.6, "beta": 104.26}, "sites": [["Cs", "4i", 0.1636, 0, 0.3628], ["Cs", "4i", 0.1734, 0, 0.7432], ["Na", "4i", 0.2839, 0, 0.0749], ["Na", "4i", 0.4757, 0, 0.8439], ["Ir", "2a", 0, 0, 0], ["Ir", "2d", 0, 0.5, 0.5], ["O", "4i", 0.3759, 0, 0.5932], ["O", "4i", 0.3947, 0, 0.3128], ["O", "8j", 0.1166, 0.2289, 0.0293]], "relaxed_in": "r²SCAN", "starting_structure": "a calculated one from the Materials Project"}, "values": {"infrared_active_lines": 27, "strongest_line_cm-1": 619, "its_intensity_km_per_mol": 732, "total_intensity_km_per_mol": 3974, "highest_polar_longitudinal_frequency_cm-1": 691, "lines": [{"frequency_cm-1": 37, "symmetry": "Bg", "relative_intensity": null, "raman_active": true, "kinetic_energy": "Cs 89%"}, {"frequency_cm-1": 45, "symmetry": "Ag", "relative_intensity": null, "raman_active": true, "kinetic_energy": "Cs 96%"}, {"frequency_cm-1": 55, "symmetry": "Au (∥ b)", "relative_intensity": 0, "raman_active": false, "kinetic_energy": "Ir 41%, Cs 40%"}, {"frequency_cm-1": 62, "symmetry": "Ag", "relative_intensity": null, "raman_active": true, "kinetic_energy": "Cs 98%"}, {"frequency_cm-1": 63, "symmetry": "Bu (⊥ b)", "relative_intensity": 3, "raman_active": false, "kinetic_energy": "Ir 47%, Cs 32%", "motion": "shifts IrO₄ groups"}, {"frequency_cm-1": 69, "symmetry": "Bu (⊥ b)", "relative_intensity": 0, "raman_active": false, "kinetic_energy": "Cs 77%, Ir 17%"}, {"frequency_cm-1": 70, "symmetry": "Au (∥ b)", "relative_intensity": 1, "raman_active": false, "kinetic_energy": "Cs 73%, Ir 16%"}, {"frequency_cm-1": 74, "symmetry": "Bg", "relative_intensity": null, "raman_active": true, "kinetic_energy": "Cs 88%"}, {"frequency_cm-1": 75, "symmetry": "Bu (⊥ b)", "relative_intensity": 6, "raman_active": false, "kinetic_energy": "Cs 48%, Ir 34%"}, {"frequency_cm-1": 84, "symmetry": "Au (∥ b)", "relative_intensity": 9, "raman_active": false, "kinetic_energy": "Ir 60%, Cs 31%", "motion": "shifts IrO₄ groups"}, {"frequency_cm-1": 86, "symmetry": "Ag", "relative_intensity": null, "raman_active": true, "kinetic_energy": "Cs 100%"}, {"frequency_cm-1": 92, "symmetry": "Bu (⊥ b)", "relative_intensity": 3, "raman_active": false, "kinetic_energy": "Cs 82%"}, {"frequency_cm-1": 101, "symmetry": "Ag", "relative_intensity": null, "raman_active": true, "kinetic_energy": "Cs 93%"}, {"frequency_cm-1": 104, "symmetry": "Bu (⊥ b)", "relative_intensity": 4, "raman_active": false, "kinetic_energy": "Cs 51%, Ir 39%"}, {"frequency_cm-1": 107, "symmetry": "Bu (⊥ b)", "relative_intensity": 2, "raman_active": false, "kinetic_energy": "Ir 78%", "motion": "shifts IrO₄ groups"}, {"frequency_cm-1": 116, "symmetry": "Bg", "relative_intensity": null, "raman_active": true, "kinetic_energy": "O 92%", "motion": "turns IrO₄ groups"}, {"frequency_cm-1": 126, "symmetry": "Ag", "relative_intensity": null, "raman_active": true, "kinetic_energy": "O 58%, Na 35%", "motion": "turns IrO₄ groups"}, {"frequency_cm-1": 129, "symmetry": "Bg", "relative_intensity": null, "raman_active": true, "kinetic_energy": "O 61%, Na 33%", "motion": "turns IrO₄ groups"}, {"frequency_cm-1": 142, "symmetry": "Bg", "relative_intensity": null, "raman_active": true, "kinetic_energy": "O 74%", "motion": "turns IrO₄ groups"}, {"frequency_cm-1": 143, "symmetry": "Au (∥ b)", "relative_intensity": 2, "raman_active": false, "kinetic_energy": "Na 52%, O 41%"}, {"frequency_cm-1": 156, "symmetry": "Bu (⊥ b)", "relative_intensity": 8, "raman_active": false, "kinetic_energy": "Na 90%"}, {"frequency_cm-1": 173, "symmetry": "Bg", "relative_intensity": null, "raman_active": true, "kinetic_energy": "O 74%, Na 26%", "motion": "turns IrO₄ groups"}, {"frequency_cm-1": 175, "symmetry": "Ag", "relative_intensity": null, "raman_active": true, "kinetic_energy": "O 50%, Na 48%"}, {"frequency_cm-1": 178, "symmetry": "Au (∥ b)", "relative_intensity": 4, "raman_active": false, "kinetic_energy": "O 66%, Na 30%", "motion": "bends IrO₄ groups"}, {"frequency_cm-1": 179, "symmetry": "Bu (⊥ b)", "relative_intensity": 6, "raman_active": false, "kinetic_energy": "Na 74%, Ir 20%"}, {"frequency_cm-1": 192, "symmetry": "Au (∥ b)", "relative_intensity": 0, "raman_active": false, "kinetic_energy": "O 80%, Na 19%", "motion": "bends IrO₄ groups"}, {"frequency_cm-1": 195, "symmetry": "Au (∥ b)", "relative_intensity": 7, "raman_active": false, "kinetic_energy": "Na 74%"}, {"frequency_cm-1": 197, "symmetry": "Bg", "relative_intensity": null, "raman_active": true, "kinetic_energy": "O 51%, Na 47%"}, {"frequency_cm-1": 203, "symmetry": "Bu (⊥ b)", "relative_intensity": 0, "raman_active": false, "kinetic_energy": "Na 80%"}, {"frequency_cm-1": 203, "symmetry": "Ag", "relative_intensity": null, "raman_active": true, "kinetic_energy": "Na 82%, O 17%"}, {"frequency_cm-1": 206, "symmetry": "Ag", "relative_intensity": null, "raman_active": true, "kinetic_energy": "O 65%, Na 34%", "motion": "turns IrO₄ groups"}, {"frequency_cm-1": 234, "symmetry": "Ag", "relative_intensity": null, "raman_active": true, "kinetic_energy": "Na 95%"}, {"frequency_cm-1": 241, "symmetry": "Bg", "relative_intensity": null, "raman_active": true, "kinetic_energy": "Na 70%, O 30%"}, {"frequency_cm-1": 247, "symmetry": "Ag", "relative_intensity": null, "raman_active": true, "kinetic_energy": "Na 96%"}, {"frequency_cm-1": 250, "symmetry": "Bu (⊥ b)", "relative_intensity": 13, "raman_active": false, "kinetic_energy": "Na 92%"}, {"frequency_cm-1": 250, "symmetry": "Au (∥ b)", "relative_intensity": 27, "raman_active": false, "kinetic_energy": "O 83%", "motion": "bends IrO₄ groups"}, {"frequency_cm-1": 270, "symmetry": "Bu (⊥ b)", "relative_intensity": 47, "raman_active": false, "kinetic_energy": "O 69%, Na 23%", "motion": "bends IrO₄ groups"}, {"frequency_cm-1": 338, "symmetry": "Bu (⊥ b)", "relative_intensity": 21, "raman_active": false, "kinetic_energy": "O 90%", "motion": "bends IrO₄ groups"}, {"frequency_cm-1": 345, "symmetry": "Au (∥ b)", "relative_intensity": 14, "raman_active": false, "kinetic_energy": "O 90%", "motion": "bends IrO₄ groups"}, {"frequency_cm-1": 360, "symmetry": "Bu (⊥ b)", "relative_intensity": 22, "raman_active": false, "kinetic_energy": "O 89%", "motion": "bends IrO₄ groups"}, {"frequency_cm-1": 371, "symmetry": "Bu (⊥ b)", "relative_intensity": 6, "raman_active": false, "kinetic_energy": "O 93%", "motion": "bends IrO₄ groups"}, {"frequency_cm-1": 399, "symmetry": "Ag", "relative_intensity": null, "raman_active": true, "kinetic_energy": "O 98%", "motion": "bends IrO₄ groups"}, {"frequency_cm-1": 424, "symmetry": "Ag", "relative_intensity": null, "raman_active": true, "kinetic_energy": "O 99%", "motion": "bends IrO₄ groups"}, {"frequency_cm-1": 567, "symmetry": "Bu (⊥ b)", "relative_intensity": 75, "raman_active": false, "kinetic_energy": "O 87%", "motion": "stretches Ir–O antisymmetrically"}, {"frequency_cm-1": 574, "symmetry": "Au (∥ b)", "relative_intensity": 94, "raman_active": false, "kinetic_energy": "O 87%", "motion": "stretches Ir–O antisymmetrically"}, {"frequency_cm-1": 588, "symmetry": "Ag", "relative_intensity": null, "raman_active": true, "kinetic_energy": "O 100%", "motion": "stretches Ir–O antisymmetrically"}, {"frequency_cm-1": 604, "symmetry": "Bu (⊥ b)", "relative_intensity": 67, "raman_active": false, "kinetic_energy": "O 89%", "motion": "stretches Ir–O antisymmetrically"}, {"frequency_cm-1": 604, "symmetry": "Bg", "relative_intensity": null, "raman_active": true, "kinetic_energy": "O 100%", "motion": "stretches Ir–O antisymmetrically"}, {"frequency_cm-1": 619, "symmetry": "Bu (⊥ b)", "relative_intensity": 100, "raman_active": false, "kinetic_energy": "O 88%", "motion": "stretches Ir–O antisymmetrically"}, {"frequency_cm-1": 700, "symmetry": "Ag", "relative_intensity": null, "raman_active": true, "kinetic_energy": "O 100%", "motion": "stretches Ir–O symmetrically"}, {"frequency_cm-1": 718, "symmetry": "Ag", "relative_intensity": null, "raman_active": true, "kinetic_energy": "O 100%", "motion": "stretches Ir–O symmetrically"}]}, "ground_state": {"method": "r²SCAN", "program": "dft", "energy_above_hull_meV_per_atom": 4, "magnetic_order": "antiferromagnetic"}, "notes_on_the_results": {"notes": ["The second strongest line, at 574 cm⁻¹, is 94% as strong as the strongest, so a small error could make them change places.", "The Born charges, as means over directions and each element's atoms, are 1.40 for Cs, 1.18 for Na, 2.44 for Ir and −1.90 for O. A line's dipole needn't follow from the mean Born charges, since their principal values run from 0.99 to 1.67 for Cs, from 0.54 to 1.48 for Na, from −1.16 to 4.61 for Ir and from −3.44 to −1.18 for O.", "The remaining notes are on the crystal's structure and ground state.", "The ground state's band edges weren't searched for again with spin–orbit coupling, so its gap with that may be too wide.", "Without a U, the gap in r²SCAN of a compound with moments on an open d shell can be several times too narrow."]}, "run_times": {"this_property": ["r²SCAN finite-difference Γ-point phonons with their ground state (36 atoms, 45 k-points, spin-polarised): 36 min on 16 vCPUs (AMD EPYC).", "r²SCAN single point with Berry-phase polarisation, 55 runs (36 atoms, 96 k-points, spin-polarised): 40 s to 2.7 min each on 16 vCPUs (AMD EPYC), summing to 2.0 h.", "HSE06 single point (36 atoms, 12 k-points, spin-polarised): 71 s on 16 vCPUs (AMD EPYC).", "HSE06 DFPT permittivity and Born charges with their ground state (36 atoms, 12 k-points, further k-points of its own for the field's response, spin-polarised): 13 min on 32 vCPUs (AMD EPYC).", "Together these used 48 vCPU-hours."]}}